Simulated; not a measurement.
{"formula": "YbPO4", "space_group": "I4_1/amd", "property": "a calculation that gave no result", "of": "the electronic and static permittivities, Born charges and optical vibrations at Γ", "method": {"name": "the dielectric response, starting from the crystal as relaxed in r²SCAN0", "program": "our DFT code", "in_general": "Perturbation theory gives the electronic permittivity and, except in most magnets, the Born charges. Where it can't take the ground state's functional, another stands in. Harmonic vibrations give the ions' part. Against measurements, r²SCAN's electronic permittivity was typically 5% off (HSE06's 2%), at worst 31% high or 66% low, and the top frequency 3%. Across 120 crystals, r²SCAN's static permittivity was typically 4% off below 20, and 21% above. Our DFT code gives the electrons' response and force constants. A repeat uses VASP. Our own scripts take slopes where runs give only forces or Berry phases, impose symmetry and sum rules, find the modes, and apply Gonze and Lee's formulas."}, "notes": ["Its times may leave out other runs that it had begun."], "structure": {"origin_choice": 2, "cell": {"a": 6.801, "c": 5.945}, "sites": [["Yb", "4a", 0, 0.75, 0.125], ["P", "4b", 0, 0.25, 0.375], ["O", "16h", 0, 0.0745, 0.2141]], "relaxed_in": "r²SCAN0", "starting_structure": "a measured one from the Crystallography Open Database"}, "notes_on_the_results": {"notes": ["The electrons did not reach self-consistency."]}, "run_times": {"this_calculation": ["Our DFT code, r²SCAN relaxation, 2 runs (24 atoms, spin-polarised): 4.2 min (75 k-points, 8 steps) and 5.3 min (128 k-points, 7 steps) on 16 vCPUs.", "Our DFT code, r²SCAN single point (24 atoms, 128 k-points, spin-polarised): 2.3 min on 16 vCPUs (Intel Xeon).", "Our DFT code, r²SCAN single point with band energies, 2 runs (24 atoms, 128 k-points, spin-polarised): 2.0 min (bands at 22 k-points) and 4.2 min (bands at 133 k-points) on 16 vCPUs.", "Our DFT code, r²SCAN finite-difference Γ-point phonons with their ground state, with its SCF unconverged (24 atoms, 96 k-points, spin-polarised): 10 min on 16 vCPUs (Intel Xeon).", "Our DFT code, r²SCAN single point with Berry-phase polarisation, 3 runs (24 atoms, 196 k-points, spin-polarised): 2.2 to 5.3 min each on 16 vCPUs (AMD EPYC), summing to 12 min.", "Our DFT code, r²SCAN single point with Berry-phase polarisation, with its SCF unconverged, 38 runs (24 atoms, 196 k-points, spin-polarised): 3.3 to 15 min each on 16 vCPUs, summing to 3.9 h.", "Together these used 73 vCPU-hours."]}}